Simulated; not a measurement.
{"what": "The passage of one Pb atom through graphene with a six-atom hole (one ring) whose 6 rim atoms each carry one F.", "series": ["Metals through graphene with a six-atom hole (one ring) whose 6 rim atoms each carry one F (the metal changes)", "Pb through openings in graphene (the opening changes)"], "method": "Plane-wave PAW DFT in our DFT code, with a smooth cutoff about 570 eV, Gaussian smearing of 0.05 eV, a dipole correction and a search for lower electronic states at each minimum and top. Structures, and every value that names no other method, are from r²SCAN+rVV10 on a shifted 2×2 k-mesh, at its own lattice constant. The values of HSE06+rVV10, rev-vdW-DF2, RPBE are single points at those structures, and not their own minima or saddles. HSE06's rVV10 has our DFT code's own fitted damping. RPBE has no dispersion. Each value under energies includes the change that r²SCAN+rVV10 gave on a shifted 4×4 k-mesh. The periodic cell is neutral, with one guest, and the sheet free-standing, with no substrate, metal film or field. Energies are static, with no zero-point or thermal terms, and with collinear spin and no spin–orbit coupling.", "search": "The learned potential PET-MAD-S 1.6 proposed the structures: it dropped the atom on up to ten spots of each face (or of one, where they're alike) and put it at 16 random places in the sheet, all within 2.3 Å of the defect's middle, and relaxed 4 ways through, of which 3 had their minima relaxed in DFT. The minima and tops given here were then relaxed in r²SCAN+rVV10, with every atom free and the cell fixed, the tops by a climbing elastic band. The atom was also dropped into the widest channel in r²SCAN+rVV10 itself. The path is the lowest over all those hops, which may be joined through copies by symmetry. Hops that looked far lower than the highest weren't climbed. No path was tried on which the atom stays behind in place of one of the sheet's, so a lower route may exist. The landings and the path were chosen on the coarser k-mesh. In choosing the deepest minimum, one more within 0.15 eV of the lowest was also compared on the finer one.", "lab_check": "The barriers are unchecked, as we found no measured one for a metal's passage through a known opening. Against related measurements, mostly on supported sheets or bulk crystals, r²SCAN+rVV10 missed two of our marks. Taking a top under the free atom's energy plus 0.3 eV as passable, it gave 4 of 5 reported outcomes (3 of them inferred with DFT's help), but not the only one that was blocked, Au at bilayer silica. For K on graphene it gave a binding 46% (0.46 eV) stronger, and a height just over 7% lower, than those on graphite, against marks of 25% and 7%. It met our marks on 6 bond lengths in graphene's holes (1.2% off on average; 4 are EXAFS fits of N-doped carbon powders) and on adatoms' sites and magnetism (5 of 6 right, but not Co's site).", "known_errors": "The search can miss a lower path or minimum. A second one, with other random starts and twice the effort, moved 5 of 58 random cases' barriers by over 0.1 eV: one down by 0.4 eV (53%), and four up by 8 to 14%. Another learned potential led DFT to a barrier over 0.1 eV lower in 2 of 27 (by 4 to 5%), and to such a deeper minimum in 1 of 28 (by 7% of its binding). Cells about twice as large moved 10 barriers by 0.05 eV on average (1.5% of their mean, but 45% of the smallest), and their binding energies by up to 7%, though the cases that depend most on the k-mesh weren't among them. In 4 cases VASP, on the same structures, differed by up to 0.02 eV in the barrier (at most 8%) and up to 0.13 eV in the binding energy (29% of that one).", "definitions": "A minimum counts if the guest has pulled none of the sheet's atoms from its place and lies within 3.1 Å of the defect's axis, or else only where no other was found. A landing is the lowest such one that an atom dropped from that side relaxed into, which can lie within the sheet, or at which the proposed paths stopped at over 0.5 Å from the middle on that side, if the way from there has the same top. A barrier is the path's top over that landing, so it leaves out the energy to get away again afterwards. The binding energy is the free atom's and the empty sheet's, less that of the deepest minimum that counts, which needn't lie on the path. A height is over the sheet's middle plane, as that lies about the atom. The solid metal is fcc Pb.", "empty_sheet": {"cell": "C66F6", "unstrained_lattice_constant_A": 2.455, "faces_are_alike": true, "widest_straight_channel_radius_to_the_nuclei_A": 1.74, "buckling_A": 0.48, "cell_moment_muB": {"r²SCAN+rVV10": 0.0, "HSE06+rVV10": 0.0, "rev-vdW-DF2": 0.0, "RPBE": 0.0}, "work_function_of_the_upper_face_eV": 4.32, "about": "This is the lowest form that was found from starts near the plain cut. One whose atoms have hopped to other sites could be lower.", "largest_move_as_the_opening_relaxed_A": 0.26}, "free_atom_moment_muB": {"r²SCAN+rVV10": 2.0, "HSE06+rVV10": 2.0, "rev-vdW-DF2": 2.0, "RPBE": 2.0}, "outcome": "A trap lies on the path, out of which the atom has to climb about 2.6 eV in r²SCAN+rVV10, more than the barrier from above.", "energies": {"barrier_from_above_eV": {"r²SCAN+rVV10": 0.76, "HSE06+rVV10": 1.17, "rev-vdW-DF2": 0.81, "RPBE": 0.78}, "binding_energy_eV": {"r²SCAN+rVV10": 0.52, "HSE06+rVV10": 0.54, "rev-vdW-DF2": 0.72, "RPBE": 0.01}, "top_over_the_free_atom_eV": {"r²SCAN+rVV10": 0.24, "HSE06+rVV10": 0.63, "rev-vdW-DF2": 0.09, "RPBE": 0.77}, "deepest_minimum_over_the_solid_metal_eV": {"r²SCAN+rVV10": 2.58}, "top_over_the_solid_metal_eV": {"r²SCAN+rVV10": 3.34}, "deepest_minimum_over_an_adatom_on_the_perfect_sheet_eV": {"r²SCAN+rVV10": -0.05, "HSE06+rVV10": -0.08, "rev-vdW-DF2": -0.25, "RPBE": -0.04}, "top_over_an_adatom_on_the_perfect_sheet_eV": {"r²SCAN+rVV10": 0.71, "HSE06+rVV10": 1.09, "rev-vdW-DF2": 0.56, "RPBE": 0.74}}, "agreement": {"barrier_from_above": "The 4 functionals span 0.41 eV (54% of r²SCAN+rVV10's value), and agree on the sign.", "binding_energy": "The 4 functionals span 0.71 eV (137% of r²SCAN+rVV10's value), and agree on the sign.", "top_over_the_free_atom": "The 4 functionals span 0.68 eV (283% of r²SCAN+rVV10's value), and agree on the sign."}, "landing_from_above": {"height_A": 2.02, "nearest_neighbours_A": {"C": [2.41, 2.43]}, "guest_hirshfeld_moment_muB": 0.0, "guest_bader_charge_e": 0.86, "largest_move_of_a_sheet_atom_A": 2.7, "cell_moment_muB": {"r²SCAN+rVV10": 0.0, "HSE06+rVV10": 0.0, "rev-vdW-DF2": 0.0, "RPBE": 0.0}, "work_function_of_the_upper_face_eV": 4.05}, "top_of_the_path": {"height_A": -0.86, "nearest_neighbours_A": {"F": [2.07], "C": [2.21, 2.29]}, "guest_hirshfeld_moment_muB": 0.0, "guest_bader_charge_e": 1.62, "sheet_bonds_opened": ["C–F from 1.33 to 1.99 Å", "C–F from 1.33 to 3.64 Å"], "largest_move_of_a_sheet_atom_A": 2.43, "cell_moment_muB": {"r²SCAN+rVV10": 0.0, "HSE06+rVV10": 0.0, "rev-vdW-DF2": 0.0, "RPBE": 0.0}, "work_function_of_the_upper_face_eV": 4.53, "energy_of_bending_the_sheet_alone_eV": 7.44}, "lower_minimum_with_an_atom_of_the_sheet_out_of_its_place": {"under_the_deepest_that_counts_eV": 1.83, "height_A": -1.73, "from_the_axis_A": 1.31, "nearest_neighbours_A": {"F": [2.08], "C": [2.33]}, "sheet_bonds_opened": ["C–F from 1.33 to 3.18 Å"]}, "path": {"about": "From above to below, in r²SCAN+rVV10, without the finer mesh. Energies count from the landing from above, and the images' include the smearing's entropy.", "steps": [{"minimum_eV": 0.0, "height_A": 2.02, "nearest_neighbours_A": {"C": [2.41, 2.43]}}, {"hop": "climbed", "top_eV": 0.7, "images_height_A": [2.02, 1.66, 1.14, 1.01, 1.13], "images_eV": [0.0, 0.7, 0.12, -0.06, -0.53], "images_cell_moment_muB": [0, 0, 0, 0, 0]}, {"minimum_eV": -0.53, "height_A": 1.13, "nearest_neighbours_A": {"F": [2.11], "C": [2.29]}}, {"hop": "climbed", "top_eV": 0.4, "images_height_A": [1.13, 0.97, 0.76, -0.09, -1.23, -1.81, -1.75, -1.71], "images_eV": [-0.53, 0.01, 0.21, 0.4, -0.53, -1.31, -1.41, -1.45], "images_cell_moment_muB": [0, 0, 0, 0, 0, 0, 0, 0]}, {"minimum_eV": -1.45, "height_A": -1.71, "nearest_neighbours_A": {"F": [2.07], "C": [2.32]}}, {"hop": "not climbed, as it looked far lower than the highest"}, {"minimum_eV": -1.83, "height_A": -1.73, "nearest_neighbours_A": {"F": [2.08], "C": [2.33]}}, {"hop": "climbed", "top_eV": 0.74, "images_height_A": [-1.73, -1.74, -0.86, -0.24, -0.01], "images_eV": [-1.83, -1.55, 0.74, -0.04, -0.11], "images_cell_moment_muB": [0, 0, 0, 0, 0]}, {"minimum_eV": -0.11, "height_A": -0.01, "nearest_neighbours_A": {"F": [2.07, 2.07], "C": [2.16, 2.16]}}, {"hop": "climbed", "top_eV": 0.74, "images_height_A": [-0.01, 0.23, 0.86, 1.74, 1.73], "images_eV": [-0.11, -0.05, 0.74, -1.59, -1.83], "images_cell_moment_muB": [0, 0, 0, 0, 0]}, {"minimum_eV": -1.83, "height_A": 1.73, "nearest_neighbours_A": {"F": [2.08], "C": [2.33]}}, {"hop": "not climbed, as it looked far lower than the highest"}, {"minimum_eV": -1.45, "height_A": 1.71, "nearest_neighbours_A": {"F": [2.07], "C": [2.32]}}, {"hop": "a copy of another by symmetry", "top_eV": 0.4, "images_height_A": [1.71, 1.75, 1.81, 1.23, 0.09, -0.76, -0.97, -1.13], "images_eV": [-1.45, -1.41, -1.31, -0.53, 0.4, 0.21, 0.01, -0.53], "images_cell_moment_muB": [0, 0, 0, 0, 0, 0, 0, 0]}, {"minimum_eV": -0.53, "height_A": -1.13, "nearest_neighbours_A": {"F": [2.11], "C": [2.29]}}, {"hop": "a copy of another by symmetry", "top_eV": 0.7, "images_height_A": [-1.13, -1.01, -1.14, -1.66, -2.02], "images_eV": [-0.53, -0.06, 0.12, 0.7, 0.0], "images_cell_moment_muB": [0, 0, 0, 0, 0]}, {"minimum_eV": 0.0, "height_A": -2.02, "nearest_neighbours_A": {"C": [2.41, 2.43]}}], "crosses_this_far_from_the_axis_A": 1.0, "higher_paths_tops_eV": [0.77, 0.8, 2.09]}, "structures": {"about": "Cartesian positions in Å, from r²SCAN+rVV10, of the guest and of 24 of the sheet's atoms about its way.", "cell": [[14.728, 0.0, 0.0], [-7.364, 12.755, 0.0], [0.0, 0.0, 14.0]], "empty": ["C -1.23 3.56 0.01", "C 0.00 2.94 0.24", "C 2.47 -2.84 0.01", "C 2.54 -1.47 0.24", "C 2.54 1.47 -0.24", "C 3.69 0.72 -0.01", "C 1.23 3.56 0.01", "C 2.47 2.84 -0.01", "C 3.69 -0.72 0.01", "C -3.69 0.72 -0.01", "C -2.47 -2.84 0.01", "C -1.23 -3.56 -0.01", "C -3.69 -0.72 0.01", "C -2.54 -1.47 0.24", "C -2.54 1.47 -0.24", "C -2.47 2.84 -0.01", "C 0.00 -2.94 -0.24", "C 1.23 -3.56 -0.01", "F -1.50 -0.87 0.82", "F -1.50 0.87 -0.82", "F 0.00 1.74 0.82", "F 1.50 0.87 -0.82", "F 1.50 -0.87 0.82", "F 0.00 -1.74 -0.82"], "landing_from_above": ["Pb 1.11 -1.45 1.37", "C -1.23 3.57 0.24", "C 0.00 2.96 0.51", "C 2.48 -2.89 -0.44", "C 2.47 -1.44 -0.64", "C 2.52 1.50 -0.19", "C 3.70 0.72 -0.21", "C 1.22 3.56 0.25", "C 2.47 2.84 0.13", "C 3.70 -0.70 -0.34", "C -3.69 0.72 0.13", "C -2.46 -2.85 0.19", "C -1.22 -3.55 0.09", "C -3.69 -0.72 0.16", "C -2.56 -1.47 0.38", "C -2.53 1.48 -0.05", "C -2.46 2.85 0.18", "C -0.01 -2.82 -0.26", "C 1.24 -3.57 -0.33", "F -1.50 -0.85 0.95", "F -1.46 0.90 -0.60", "F -0.02 1.77 1.16", "F 1.37 0.91 -0.52", "F 1.93 -1.04 -1.85", "F -0.31 -1.96 -1.32"], "top_of_the_path": ["Pb 0.44 -1.12 -1.27", "C -1.21 3.53 0.07", "C 0.03 2.90 0.20", "C 2.49 -2.88 -0.21", "C 2.56 -1.52 -0.49", "C 2.60 1.53 -0.53", "C 3.72 0.71 -0.38", "C 1.25 3.54 0.00", "C 2.50 2.84 -0.09", "C 3.71 -0.73 -0.43", "C -3.69 0.69 0.06", "C -2.46 -2.87 0.12", "C -1.21 -3.59 0.08", "C -3.68 -0.74 0.08", "C -2.53 -1.49 0.27", "C -2.56 1.46 -0.20", "C -2.46 2.82 0.07", "C 0.00 -2.96 -0.15", "C 1.22 -3.60 -0.07", "F -1.44 -0.84 0.72", "F -1.55 0.90 -0.88", "F 0.07 1.65 0.63", "F 1.55 1.11 -1.28", "F 1.34 -0.58 0.77", "F -0.86 -0.64 -2.81"]}, "run_times": ["relaxation with r²SCAN+rVV10 in our DFT code (2 atoms): 4 s on 8 vCPUs (AMD EPYC).", "starting structures, relaxed by the learned potential PET-MAD-S 1.6 (72 atoms): 56 s on 4 vCPUs (AMD EPYC).", "r²SCAN+rVV10 relaxations in our DFT code, with searches for lower electronic states, 24 runs (72 to 73 atoms): 156 to 1,091 s each on 16 vCPUs (AMD EPYC, AMD EPYC 9755, Intel Xeon).", "a search for resting places and paths, by the learned potential PET-MAD-S 1.6 (73 atoms): 1,528 s on 8 vCPUs (AMD EPYC).", "r²SCAN+rVV10 climbing elastic band in our DFT code, with a search for lower electronic states at its top, 16 runs (73 atoms): 445 to 7,959 s each on 16 vCPUs (AMD EPYC, AMD EPYC 9755, Intel Xeon).", "single points in our DFT code, with searches for lower electronic states, by r²SCAN+rVV10, rev-vdW-DF2, RPBE, 5 runs (1 to 73 atoms): 397 to 1,623 s each on 16 vCPUs (AMD EPYC, AMD EPYC 9755, Intel Xeon).", "HSE06+rVV10 single point in our DFT code, started from r²SCAN+rVV10's, with searches for lower electronic states, 4 runs (1 to 73 atoms): 34 to 52 s each on one H100.", "single points in our DFT code, with searches for lower electronic states, by r²SCAN+rVV10 (72 atoms): 976 s on 16 vCPUs (AMD EPYC 9755).", "r²SCAN+rVV10 relaxation of the solid metal in our DFT code (1 atoms): 24 s on 8 vCPUs (AMD EPYC 9755)."]}